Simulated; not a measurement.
{"formula": "Ba2ScP2", "space_group": "Ibam", "property": "optical response and colour of a metal", "method": {"name": "r²SCAN+rVV10", "program": "dft", "known_error": "In our tests on 21 metals, its reflectance near 633 nm missed the measured one by 4 percentage points in the median, but by 19 to 28 in copper, TiN and AuAl₂, and in an earlier test by 38 in VN."}, "notes": ["The spectrum is that of independent particles, without local fields or spin–orbit coupling. The free electrons' damping isn't calculated, but taken as 0.1 eV. The transitions between bands are smeared by 0.1 eV, and their lifetimes, which would smooth peaks and dips, are left out.", "A reflectance is a flat surface's at normal incidence, and the colour is that of its mirror reflection in daylight. They and ε are means over polarisations. The film is free-standing and has that mean ε, and the sunlight is AM1.5G. The sphere is far smaller than the wavelength, and a value for a range is a mean over photon energy.", "The lowest plasmon is taken as the first energy at which ε₁ rises through zero with an ε₂ under 2, or under 5 if that zero is sharp. The strongest peak of energy loss can lie far higher. Over 8 eV ε₁ often grazes zero, so the plasmon can be many eV wide, and another zero could have counted. Its energy hasn't been tested against measurement."], "structure": {"cell": {"a": 7.065, "b": 13, "c": 6.546}, "sites": [["Ba", "8j", 0.1632, 0.3524, 0], ["Sc", "4a", 0, 0, 0.25], ["P", "8j", 0.2073, 0.1059, 0]], "relaxed_in": "r²SCAN+rVV10", "starting_structure": "a calculated one from the Alexandria database"}, "values": {"unscreened_plasma_energy_of_free_electrons_eV": 2.11, "least_unscreened_plasma_energy_over_polarisations_eV": 2.03, "polarisation_of_plasmon_and_onset": "none, as they are those of the mean ε", "lowest_plasmon_eV": 10.54, "interband_onset_eV": null, "reflectance_percent": {"450 nm": 29, "550 nm": 23, "633 nm": 20, "650 nm": 19}, "permittivity_at_633_nm": {"ε1": 5.9, "ε2": 2.5}, "interband_ε2": {"0.5 eV": 11, "0.75 eV": 11, "1 eV": 6.5, "1.25 eV": 3.9, "1.5 eV": 2.9, "2 eV": 2.5, "3 eV": 6.9, "5 eV": 7.5}, "colour_CIELAB": {"L*": 55, "a*": -1, "b*": -9, "C*": 9}, "sunlight_absorbed_by_an_opaque_piece_percent": 72, "daylight_through_a_10_nm_film_percent": 69, "width_of_hyperbolic_range_eV": 0.0, "absorption_of_a_small_sphere_in_water_um2_per_um3": {"400 to 700 nm": 7.4, "700 to 1350 nm": 11}, "mean_interband_ε2_from_800_to_2500_nm": 6.8}, "ground_state": {"method": "r²SCAN+rVV10", "program": "dft", "energy_above_hull_meV_per_atom": 33, "magnetic_order": "none"}, "notes_on_the_results": {"notes": ["The free electrons' plasma energy is 2.11 eV (2.2 along a, 2.0 along b and 2.0 along c). The mean ε₁ first rises through zero at 1.12 eV, but with an ε₂ of 5.4 that is too damped to count as a plasmon. The lowest zero that is sharp, or has little loss, is the plasmon at 10.54 eV.", "Up to 8 eV, the mean ε₂ of the transitions between bands has a local peak of 11 at 4.1 eV. It is already over 1 at 0.3 eV, the lowest energy that is looked at, so no onset is given. A clear window, in which it stays under 1 just above the plasmon, is looked for only where the plasmon lies under 5 eV.", "At 633 nm, depending on the polarisation, it reflects 17% along a, 17% along b and 26% along c, a contrast of 10 points by the unrounded values.", "Between 0.5 and 5 eV, a small sphere of it in water absorbs with its most prominent peak at 1.07 eV, where its cross-section for each volume is 16 μm² per μm³ and ε is −1.5 + 3.7i for the polarisation that absorbs most. By 5 eV that cross-section has risen further, to 59. The sphere's plasmon needs ε₁ near −3.5 and a small ε₂.", "From 5.78 eV to 6.70 eV, ε₁ is negative for one polarisation and positive for another, and that is the widest of several such stretches. But to count as hyperbolic it has to be larger in size than ε₂ in both, and no such range is 0.05 eV wide. Within that stretch it comes nearest at 6.36 eV, where ε is −2.3 + 4.5i along a, −1.7 + 5.5i along b and 0.77 + 4.3i along c."]}, "run_times": {"this_property": ["r²SCAN+rVV10 single point with independent-particle optics (10 atoms, 240 k-points, 120-point k-mesh for the optics, 154 bands, k·p interpolation between the k-points): 32 s on 16 vCPUs (AMD EPYC)."]}}